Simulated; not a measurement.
{"formula": "ZnB12O14(OH)10", "space_group": "P2_1/c", "property": "relaxed structure and ground state", "method": {"name": "revPBE", "program": "dft", "in_general": "The crystal is relaxed with density functional theory in a plane-wave PAW code, using revPBE, a GGA functional, with spin. DFT starts from a learned potential's guess (PET-MAD or PET-OMat) where that lies near the starting structure, and from the starting structure too where the guess goes far. A few collinear magnetic orders are tried wherever a moment survives, and the relaxation keeps the starting symmetry unless such an order lowers it. All this is at 0 K, for perfectly ordered crystals, without zero-point energy, spin–orbit coupling, a Hubbard U or long-range dispersion forces."}, "values": {"volume_Å3_per_atom": 9.74, "density_g_per_cm3": 2.14, "formation_energy_eV_per_atom": -1.816, "band_gap_eV": 5.8, "least_direct_gap_eV": 5.8, "magnetic_order": "none"}, "structure": {"cell": {"a": 11.945, "b": 8.797, "c": 8.904, "beta": 101.78}, "sites": [["Zn", "2a", 0, 0, 0], ["H", "4e", 0.1835, 0.1216, 0.3573], ["H", "4e", 0.213, 0.6313, 0.5067], ["H", "4e", 0.2569, 0.5907, 0.0563], ["H", "4e", 0.3216, 0.2234, 0.6926], ["H", "4e", 0.4157, 0.0897, 0.9186], ["B", "4e", 0.0257, 0.2557, 0.7585], ["B", "4e", 0.0809, 0.5085, 0.2059], ["B", "4e", 0.1466, 0.2048, 0.5635], ["B", "4e", 0.2809, 0.0436, 0.1404], ["B", "4e", 0.3422, 0.5941, 0.8893], ["B", "4e", 0.4661, 0.5901, 0.7088], ["O", "4e", 0.0128, 0.089, 0.7746], ["O", "4e", 0.0565, 0.2077, 0.1103], ["O", "4e", 0.0734, 0.6632, 0.2178], ["O", "4e", 0.1308, 0.1999, 0.3901], ["O", "4e", 0.1562, 0.4495, 0.1221], ["O", "4e", 0.1879, 0.5301, 0.5297], ["O", "4e", 0.2641, 0.2168, 0.1178], ["O", "4e", 0.2721, 0.0118, 0.3011], ["O", "4e", 0.3179, 0.6491, 0.0236], ["O", "4e", 0.3929, 0.0041, 0.1107], ["O", "4e", 0.4285, 0.1303, 0.8205], ["O", "4e", 0.4393, 0.8534, 0.343]], "relaxed_in": "revPBE", "starting_structure": "a measured one from the Crystallography Open Database", "before_relaxation": {"space_group": "P2_1/c", "cell": {"a": 11.562, "b": 8.581, "c": 8.677, "beta": 102.61}, "sites": [["Zn", "2a", 0, 0, 0], ["H", "4e", 0.1726, 0.133, 0.361], ["H", "4e", 0.201, 0.619, 0.493], ["H", "4e", 0.2822, 0.594, 0.0649], ["H", "4e", 0.3103, 0.233, 0.683], ["H", "4e", 0.4172, 0.1012, 0.911], ["B", "4e", 0.0218, 0.2497, 0.7535], ["B", "4e", 0.0848, 0.5156, 0.2047], ["B", "4e", 0.147, 0.2046, 0.5599], ["B", "4e", 0.2821, 0.0395, 0.1416], ["B", "4e", 0.3512, 0.5973, 0.8976], ["B", "4e", 0.4724, 0.596, 0.7087], ["O", "4e", 0.0118, 0.0806, 0.7706], ["O", "4e", 0.0515, 0.2113, 0.1034], ["O", "4e", 0.0814, 0.6727, 0.2213], ["O", "4e", 0.1302, 0.2005, 0.3848], ["O", "4e", 0.1601, 0.4531, 0.1195], ["O", "4e", 0.1858, 0.5353, 0.5293], ["O", "4e", 0.2643, 0.2136, 0.1195], ["O", "4e", 0.2756, 0.0048, 0.3054], ["O", "4e", 0.3314, 0.6498, 0.037], ["O", "4e", 0.3965, 0.0004, 0.111], ["O", "4e", 0.4225, 0.1394, 0.8262], ["O", "4e", 0.4498, 0.8497, 0.3487]]}}, "measured": ["The calculation began from the structure of COD 1562654 (Yang et al., Journal of Solid State Chemistry, 2013, doi:10.1016/j.jssc.2013.02.017)."], "notes_on_the_results": {"notes": ["Relaxed ZnB₁₂O₁₄(OH)₁₀: space group P2_1/c, 94 atoms in the primitive cell, 9.74 Å³ per atom, 2.14 g/cm³", "Neighbours: Zn has 6 O (2 at 2.12, 2 at 2.19 and 2 at 2.22 Å) [ZnO₆ octahedron, angles 80 to 100°]. H1 and H4 have 1 O at 1.00 to 1.02 Å, and face 1 O at 1.59 to 1.73 Å (O–H···O 175 to 176°). H2 has 1 O at 0.97 Å, and faces 1 O at 2.29 Å (O–H···O 161°). H3 and H5 have 1 O at 0.98 Å, and face 1 O at 1.90 to 1.94 Å (O–H···O 170 to 178°). B1, B3 and B4 have 4 O at 1.43 to 1.58 Å. B2, B5 and B6 have 3 O at 1.37 to 1.40 Å. O1 and O2 have 2 B at 1.40 to 1.48 Å (118 to 119° apart) and 1 Zn at 2.12 to 2.19 Å. O3, O5, O8, O10 and O12 have 2 B at 1.37 to 1.48 Å (119 to 125° apart). O4 and O7 have 1 H at 1.00 to 1.02 Å and 2 B at 1.52 to 1.58 Å (B–O–B 124 to 131°). O6 has 1 H at 0.97 Å, 1 B at 1.48 Å and 1 Zn at 2.22 Å (B–O–Zn 129°). O9 and O11 have 1 H at 0.98 Å and 1 B at 1.37 to 1.38 Å.", "The strongest bonds, judged by their lengths, form layers, and the shortest contact between those is H–O at 1.73 Å. Between atoms other than H it is O–O at 2.73 Å.", "DFT ends in this structure both from the starting structure and from a learned potential's guess.", "Formation energy: −1.816 eV per atom, from hcp Zn (space group P6_3/mmc), H₂ molecules, α-rhombohedral B (space group R-3m) and O₂ molecules.", "Magnetism: no moments survive from a start with parallel spins.", "Band gap (revPBE): 5.80 eV, direct, at Γ. The valence bands are as high at the zone-boundary point k = (0, 0.5, 0.5), to within 0.01 eV. Here k is in the reciprocal axes of the conventional cell."]}, "run_times": {"this_calculation": ["The learned potential PET-MAD, first guess at the structure, which DFT may not use (94 atoms): 59 s on 4 vCPUs (AMD EPYC).", "revPBE single point, 2 runs (94 atoms, 12 k-points, spin-polarised): 17 to 22 s each on 16 vCPUs (AMD EPYC).", "revPBE relaxation, 4 runs (94 atoms): from 19 s (12 k-points, 9 steps) to 60 s (12 k-points, 12 steps) on 16 vCPUs, summing to 2.1 min.", "revPBE single point with band energies, 2 runs (94 atoms, 12 k-points): 21 s (bands at 11 k-points) and 32 s (bands at 50 k-points) on 16 vCPUs.", "Together these used 62 vCPU-minutes."]}}